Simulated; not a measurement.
{"formula": "GaAlAs2", "space_group": "I-42d", "property": "point defect", "of": {"defect": "Al vacancy"}, "method": {"name": "HSE06 supercell at one k-point, with the atoms held where r²SCAN left them after a search in PBEsol, and corrected for its size", "program": "VASP 6.6.1, with our DFT code for the band gap and the permittivities, and pydefect 0.10.1 for the correction"}, "notes": ["At a charge of −1 or above, the vacancy's holes can bond the anions around it in many ways. So further starting structures brought those anions together, or moved one towards the empty site. The most promising new structures, if any, were also relaxed in r²SCAN, and count where it finds them clearly lower. A still lower one isn't ruled out.", "The remaining notes are on the crystal's structure and ground state.", "The gap in r²SCAN is typically 20 to 30% too narrow, by our tests."], "caution": "Some of these results are doubtful; see the notes after them.", "values": {"host_band_gap_eV": 2.08, "stable_charges": [1, -1, -2, -3], "further_charges_may_be_stable": true, "transition_levels": [{"charges": "+1/-1", "above_valence_band_eV": 0.77, "below_conduction_band_eV": 1.31}, {"charges": "-1/-2", "above_valence_band_eV": 0.79, "below_conduction_band_eV": 1.28}, {"charges": "-2/-3", "above_valence_band_eV": 1.26, "below_conduction_band_eV": 0.82}]}, "structure": {"cell": {"a": 5.672, "c": 11.349}, "sites": [["Ga", "4a", 0, 0, 0], ["Al", "4b", 0, 0, 0.5], ["As", "8d", 0.2501, 0.25, 0.125]], "relaxed_in": "r²SCAN", "starting_structure": "a calculated one from the Alexandria database"}, "ground_state": {"method": "r²SCAN", "program": "our DFT code", "energy_above_hull_meV_per_atom": 4, "magnetic_order": "none"}, "notes_on_the_results": {"notes": ["Charges from +1 to −3 were calculated, in a supercell of 48 atoms whose images lie 10.6 Å apart. There, at one mean-value k-point, away from Γ, VASP relaxed 24 defect structures with PBEsol, and then, with r²SCAN, the best at each charge that the defect held. A relaxation stops, often at its first step in the second functional, once it is predicted to gain under 4 meV more in the first or 8 meV in the second, and that gain is counted. One that runs out of steps may have up to 50 meV left. The size correction (after Kumagai and Oba) uses a static permittivity of 11.7.", "VASP then ran HSE06 on five of the defect's structures and on the perfect cell, with the atoms held. Those are the states that were stable in r²SCAN or might become so, and the hybrid hasn't tested any other charge. The valence-band top is the perfect cell's highest level, moved by r²SCAN's step from its k-point to the true top, and the gap of 2.1 eV is HSE06's by our DFT code.", "A hybrid can put a charge's structures and spins in another order than r²SCAN does, and tends to favour bonds between anions. So any other one that r²SCAN had relaxed was to be repeated too, if by r²SCAN's differences of energy it would come within 0.2 eV of being stable in HSE06, or within 0.8 eV where it has more such bonds than r²SCAN's choice. That added one run, at a charge of −1, but that changes none of the stable states.", "As the Fermi level rises through the gap, the defect's charge goes from +1 to −1, then −2, then −3. (+1/−1) lies 0.77 eV above the valence-band top and 1.31 eV below the conduction-band bottom. It takes more than one electron at once (negative U), and there the charge 0 lies 0.21 eV higher. (−1/−2) lies 0.79 eV above the valence-band top and 1.28 eV below the conduction-band bottom. (−2/−3) lies 1.26 eV above the valence-band top and 0.82 eV below the conduction-band bottom.", "Counting from the valence-band top, the study from r²SCAN's energies, in the same gap, has (+1/−1) at 0.56 eV; (−1/−2) at 0.76 eV; (−2/−3) at 1.21 eV.", "At a charge of −3, its 4 nearest As (at first 2.46 Å away) move about 0.25 Å inwards. At a charge of −2, with one unpaired electron and 48% of the atoms' spin on one As, its 4 nearest As (at first 2.46 Å away) move by up to 0.3 Å inwards. At a charge of −1, with two unpaired electrons and 64% of the atoms' spin on three As, its 4 nearest As (at first 2.46 Å away) move by up to 0.2 Å inwards. At a charge of +1, one As atom nearby moves 2.3 Å, into the empty site, and then has 3 As at 2.49 Å.", "No charge more positive than +1 was calculated, though one was stable low in the gap for most such vacancies that we took further, so a level may be missing. Each charge's spin was chosen at a k-point that splits degenerate levels, and in PBEsol unless another came close there, so a higher one may be the true one. At a charge of +1 it has in effect become As on Al's site beside a vacancy of As. No barrier to that change was calculated, so a plain vacancy may persist, with other levels. Only the nearest neighbours are listed, so longer bonds may be left out.", "Another form of this crystal is 1 meV per atom lower, so this one may be unstable to a distortion that this supercell can't hold."], "on_the_method": {"known_error": "This sort of defect wasn't checked systematically, but donors' levels deeper than 0.1 eV were 0.3 eV from measured ones on average, and anion vacancies' 0.5 eV."}}, "run_times": {"this_property": ["Our DFT code, r²SCAN single point (8 atoms, 75 k-points): 6 s on 4 vCPUs (AMD EPYC).", "Our DFT code, HSE06 single point with band energies (8 atoms, 75 k-points, bands at 3 k-points): 44 s on 16 vCPUs (AMD EPYC).", "Our DFT code, r²SCAN single point with band energies (8 atoms, 5×5×5 k-mesh, bands at 4 k-points): 7 s on 4 vCPUs (AMD EPYC).", "Our DFT code, r²SCAN DFPT Γ-point phonons, permittivity and Born charges with their ground state (8 atoms, 75 k-points, 7×7×7 k-mesh for the density and further k-points of its own for the field's response): 45 s on 16 vCPUs (AMD EPYC).", "pydefect, finite-size charge corrections, 31 runs: 1 to 3 s each on 4 vCPUs (AMD EPYC), summing to 63 s.", "Its runs, timed or not, include those on the perfect crystal, and the semilocal search for the defect's structures."]}}